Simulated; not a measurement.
{"formula": "Sm(OH)2Cl", "space_group": "Pnma", "property": "elastic stiffness", "method": {"name": "r²SCAN, from the stresses under strains of about 1% with the atoms relaxed, at 0 K", "program": "our DFT code", "known_error": "In our tests of r²SCAN on semiconductors and insulators without moments, the bulk modulus was typically 6% from the measured one (167 crystals), and the shear modulus 4%, mostly too high (57)."}, "notes": ["The constants are the independent ones, in Voigt's notation, with x along a and y in the plane of a and b.", "The first three moduli are a polycrystal's, as Hill's means of Reuss's and Voigt's bounds, and they give the sound speeds and the Debye temperature. The hydrostatic bulk modulus is a single crystal's, in the limit of zero pressure. The minimum conductivity is Cahill's estimate of what vibrations alone would carry in the same solid fully disordered, at high temperature, and isn't the crystal's.", "An elastically stable crystal can still have unstable vibrations.", "With 4f held in the core, any softening from those electrons' order or their response to a strain is left out. In our tests on 19 such crystals of trivalent lanthanides, eight of them elements, the bulk modulus was typically 4% from the measured one.", "The remaining notes are on the crystal's structure and ground state.", "Sm is calculated as trivalent, with its 4f electrons held in the core, so their moment and levels are left out. Its PAW file is pslibrary's, regenerated with an added f projector that was set by agreement with VASP.", "Sm's empty 4f level may really lie below the conduction band, and narrow the gap.", "The gap in r²SCAN is usually too narrow, unless a real 4f level lies inside it."], "values": {"bulk_modulus_GPa": 52.7, "shear_modulus_GPa": 28.5, "young_modulus_GPa": 72.5, "poisson_ratio": 0.27, "elastically_stable": true, "elastic_constants_GPa": {"C11": 84.5, "C12": 46.1, "C13": 11.8, "C22": 146, "C23": 53.4, "C33": 78.3, "C44": 50.8, "C55": 12.0, "C66": 33.5}, "density_g_per_cm3": 4.91, "hydrostatic_bulk_modulus_GPa": 46.4, "bulk_modulus_bounds_GPa": [46.4, 59.0], "shear_modulus_bounds_GPa": [24.6, 32.4], "universal_anisotropy_index": 1.9, "bulk_over_shear_modulus": 1.85, "young_moduli_along_x_y_z_GPa": [69.5, 92.0, 58.4], "linear_compressibilities_along_x_y_z_per_TPa": [10.6, -0.79, 11.7], "longitudinal_sound_speed_km_per_s": 4.3, "transverse_sound_speed_km_per_s": 2.41, "mean_sound_speed_km_per_s": 2.68, "debye_temperature_K": 345, "minimum_lattice_thermal_conductivity_W_per_m_K": 0.95}, "measured": ["Measured on SmCl(OH)2 (P21/m): density 4.93 g/cm³ (single crystal, X-ray density, X-ray diffraction)."], "structure": {"cell": {"a": 12.663, "b": 3.752, "c": 6.263}, "sites": [["Sm", "4c", 0.0609, 0.25, 0.2483], ["O", "4c", 0.0444, 0.25, 0.6332], ["O", "4c", 0.4184, 0.25, 0.5003], ["H", "4c", 0.1136, 0.25, 0.6988], ["H", "4c", 0.3475, 0.25, 0.4432], ["Cl", "4c", 0.2809, 0.25, 0.9092]], "relaxed_in": "r²SCAN", "starting_structure": "a measured one from the Crystallography Open Database"}, "ground_state": {"method": "r²SCAN", "program": "our DFT code", "energy_above_hull_meV_per_atom": 0, "magnetic_order_without_4f_moments": "none"}, "run_times": {"this_property": ["Our DFT code, r²SCAN relaxation in a fixed cell for the elastic constants, 7 runs (24 atoms, 64 k-points): from 9 s (1 step) to 22 s (5 steps) on 16 vCPUs (AMD EPYC), summing to 2.1 min."]}}